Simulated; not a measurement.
{"formula": "Y2MgZrO", "space_group": "P4/mmm", "property": "plasma frequency and Fermi velocity", "method": {"name": "r²SCAN", "program": "The DFT code and BoltzTraP2 26.3.1", "known_error": "In our tests on 28 metals, its plasma frequencies missed the measured ones by 13% in the median and were mostly too high, most of all in the magnets Fe and FeSn, at 1.7 and 2.6 times the measured."}, "notes": ["BoltzTraP2 interpolated the bands from 189 irreducible k-points. The sums over the Fermi surface are at 300 K, without spin–orbit coupling. The plasma frequency is Drude's, unscreened. All electrons are taken to have one mean free path λ, which isn't calculated. Correlations that make electrons heavier are left out."], "values": {"plasma_frequency_eV": 3.85, "rms_fermi_velocity_1e5_m_per_s": 4.5, "resistivity_times_mean_free_path_1e-16_ohm_m2": 15.4, "lowest_plasma_frequency_eV": 3.83, "highest_plasma_frequency_eV": 3.88, "resistivity_times_mean_free_path_along_best_axis_1e-16_ohm_m2": 15.1, "resistivity_times_mean_free_path_along_worst_axis_1e-16_ohm_m2": 15.5}, "structure": {"cell": {"a": 4.81, "c": 4.533}, "sites": [["Y", "2e", 0, 0.5, 0.5], ["Mg", "1a", 0, 0, 0], ["Zr", "1c", 0.5, 0.5, 0], ["O", "1d", 0.5, 0.5, 0.5]], "relaxed_in": "r²SCAN", "starting_structure": "a calculated one from the Alexandria database"}, "ground_state": {"method": "r²SCAN", "program": "dft", "energy_above_hull_meV_per_atom": 132, "magnetic_order": "none"}, "notes_on_the_results": {"notes": ["The plasma frequency is 3.83 eV in the ab plane and 3.88 along c, with a root mean square of 3.85. On their own k-mesh, these sums have 0.59 states per eV and atom at the Fermi level.", "The resistivity times λ is 15.5 × 10⁻¹⁶ Ω m² in the ab plane and 15.1 along c, with a harmonic mean of 15.4."]}, "run_times": {"this_property": ["r²SCAN single point with band energies, 3 runs (5 atoms, 384 k-points): from 13 s (bands at 80 k-points) to 20 s (bands at 320 k-points) on 4 vCPUs (Intel Xeon), summing to 46 s.", "BoltzTraP2, band interpolation and Boltzmann transport, 2 runs (5 atoms, 5 bands): 6 s (80 irreducible k-points) and 6 s (189 irreducible k-points) on 4 vCPUs (AMD EPYC).", "Together these used 3.9 vCPU-minutes."]}}